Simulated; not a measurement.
{"formula": "TiFeSi", "space_group": "P-62m", "property": "magnetocrystalline anisotropy and orbital moments", "method": {"name": "r²SCAN with spin–orbit coupling, in the projected form, by second variation, summed by tetrahedra, without the spins' canting", "program": "dft", "known_error": "On 20 ferromagnetic metals in our tests, given their measured structures and orders, it had the measured easy direction for 16 and the anisotropy constant within a factor of two for 10, but another order can reverse its sign. r²SCAN has no unique form for spins that can tilt. On 60 random magnets with small cells, in the DFT code but with smearing, older PAW data and coarser k-meshes, the spin–orbit part in its multicollinear form, which we trust less, differed from the projected form's by a median of 21%, and had the other sign for 6."}, "notes": ["The anisotropy is for 0 K, and includes the dipolar energy. We haven't tested the orbital moments against measurements.", "An element's sites are numbered as they come in the structure.", "The remaining notes are on the crystal's structure and ground state.", "r²SCAN can give a metal moments that are too large, or that the real one lacks, and can choose the wrong order."], "caution": "The crystal's structure or ground state is in some doubt; see the notes after the results.", "structure": {"cell": {"a": 6.411, "c": 3.334}, "sites": [["Ti", "3f", 0.408, 0, 0], ["Fe", "3g", 0.7458, 0, 0.5], ["Si", "1a", 0, 0, 0], ["Si", "2d", "1/3", "2/3", 0.5]], "relaxed_in": "r²SCAN", "starting_structure": "a calculated one from the Alexandria database"}, "values": {"anisotropy_constant_MJ_per_m3": -0.26, "anisotropy_energy_meV_per_magnetic_atom": -0.063, "easy_plane_at_right_angles_to": "c", "direction_is_clear_of_the_k_point_error": true, "orbital_moments_μB": {"spins along c": {"Ti": -0.001, "Fe": 0.038, "Si1": 0.0}, "spins along a": {"Ti": -0.007, "Fe": 0.041, "Si1": -0.002}}}, "ground_state": {"method": "r²SCAN", "program": "dft", "energy_above_hull_meV_per_atom": 0, "magnetic_order": "antiferromagnetic"}, "notes_on_the_results": {"notes": ["In the calculated order, spins are opposed in 2/3 of the Fe–Fe pairs at 2.82 Å and in none at 3.33 Å. The real crystal's pattern can be another.", "Spin–orbit coupling is added to the collinear state by second variation. In r²SCAN the spin moments within atomic spheres are Ti ±0.07 and ±0.02; Fe ±2.00 and ±1.85 μB.", "The spins lie in the plane at right angles to c. Along c they cost 0.063 meV per magnetic atom more, so K = −0.257 MJ/m³, to within about 0.012 from the k-points and how they are summed. The order has less symmetry than the crystal, and this is for the domain whose spins are reversed by the shortest step along [110] and kept by that along a.", "In meV per magnetic atom, the energy along a less that along c is made of −0.096 from spin–orbit coupling in second variation with smearing, +0.001 from removing the smearing and +0.031 from the dipolar fields between the atoms (without a sample's shape). Half the change in each element's spin–orbit energy is Ti −0.007, Fe −0.087, Si −0.001. That splits what two elements cause together equally between them, and would add up to the first part if second order were exact.", "Orbital moments are means over a site's atoms, projected on orthogonalised (Löwdin) atomic orbitals, in second variation, and positive where parallel to the atom's spin.", "The dipolar part is summed over the spin density of the run without spin–orbit coupling. It leaves out each atom's field on itself, taking an atom to be all the points that lie nearest to it.", "In its projected form, r²SCAN sees the spin density only along the direction that is being tested, so a tilt of the spins away from that direction has no exchange field. Symmetry lets the spins cant when they lie along some of these directions. The projected form leaves out the energy of that canting, which can exceed the whole anisotropy, and reverse its sign.", "The finest k-mesh has 1,584 points. The directions' energies are summed on it by tetrahedra, which have no smearing but converge more slowly with the k-mesh. The density, the spin and orbital moments and the elements' shares have a Gaussian smearing of 0.1 eV. The PAW data and the cutoff, of 561 eV, are the defaults of the DFT code.", "The remaining notes are on the crystal's structure and ground state.", "A non-collinear magnetic order, of which none was calculated, is likely to be lower.", "In its magnetic order, a distortion strains the crystal by up to 0.6% and shifts atoms by up to 0.02 Å, which is averaged out in the structure that is given."]}, "run_times": {"this_property": ["r²SCAN single point (18 atoms, 198 k-points, spin-polarised): 90 s on 8 vCPUs (Intel Xeon).", "NumPy and SciPy, dipolar sum over the spin density: 13 s on 8 vCPUs (Intel Xeon).", "r²SCAN single point with force-theorem magnetic anisotropy, continued from the converged state (18 atoms, 198 k-points, 1,584-point k-mesh for the non-self-consistent bands, spin-polarised): 19 min on 8 vCPUs (Intel Xeon).", "Together these used 2.8 vCPU-hours."]}}